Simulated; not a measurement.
{"formula": "BaRhZnGa2", "space_group": "P4/mmm", "property": "relaxed structure and formation energy", "method": {"name": "r²SCAN", "program": "dft", "known_error": "On alloys and other crystals with few anions or none in our tests, it missed measured formation enthalpies by 0.05 eV per atom and volumes by 1.5% on average. Its competing phases and elements may have used any of our builds. Put on one zero, their energies agreed within 0.13 meV per atom in nine of ten, but about one magnetic run in fifty ended in another state."}, "notes": ["A learned potential took the relaxation's first steps, and DFT finished it. No distortion of lower symmetry was looked for, except any that an order of spins or orbitals brings, so the crystal may be unstable against one.", "The hull is built from a list of measured and predicted phases of these elements, in the same method. Most of those were relaxed by a learned potential and then loosely by DFT, which in a few left the potential's cell as it was.", "In our tests the cohesive energies of 22 transition metals missed by 0.4 eV per atom on average, and a compound carries its elements' errors in proportion.", "The states at the Fermi level are averaged over about 0.1 eV.", "The formation energy is relative to bcc Ba, fcc Rh, hcp Zn and α-Ga.", "Our list of phases has no other structure of this formula, so none was compared."], "values": {"formation_energy_eV_per_atom": -0.542, "energy_above_hull_meV_per_atom": 44, "cohesive_energy_eV_per_atom": 3.47, "band_gap_eV": 0.0, "states_at_fermi_level_per_eV_per_atom": 0.65, "unenhanced_sommerfeld_coefficient_mJ_per_K2_per_mol_of_atoms": 1.54, "density_g_per_cm3": 6.53, "volume_Å3_per_atom": 22.65, "magnetic_order": "none", "dimensions_of_bonding": 3, "is_polar": false, "nearest_neighbours_Å": {"Rh–Ga": 2.4, "Rh–Zn": 2.46, "Ba–Zn": 3.39}, "neighbours": {"Ba": "4 Zn at 3.39 Å and 8 Ga at 3.43 Å [cuboctahedron]", "Rh": "4 Ga at 2.40 Å and 2 Zn at 2.46 Å", "Zn": "2 Rh at 2.46 Å (180° apart) and 4 Ba at 3.39 Å", "Ga": "2 Rh at 2.40 Å (180° apart), 4 Ga at 3.39 Å, 4 Ba at 3.43 Å and 4 Zn at 3.43 Å"}, "lowest_mixture_of_other_formulas": [{"formula": "BaRh2Ga3", "space_group": "Cmcm", "share_of_atoms": 0.48, "formation_energy_eV_per_atom": -0.721, "structure_is_from": "OQMD"}, {"formula": "BaZn5", "space_group": "Cmcm", "share_of_atoms": 0.24, "formation_energy_eV_per_atom": -0.26, "structure_is_from": "the Materials Project"}, {"formula": "BaGa2", "space_group": "P6/mmm", "share_of_atoms": 0.18, "formation_energy_eV_per_atom": -0.577, "structure_is_from": "the Materials Project"}, {"formula": "BaRh2Ga2", "space_group": "Fddd", "share_of_atoms": 0.1, "formation_energy_eV_per_atom": -0.747, "structure_is_by_analogy": true}], "energy_above_that_mixture_meV_per_atom": 44}, "structure": {"cell": {"a": 4.801, "c": 4.913}, "sites": [["Ba", "1a", 0, 0, 0], ["Rh", "1d", 0.5, 0.5, 0.5], ["Zn", "1c", 0.5, 0.5, 0], ["Ga", "2e", 0, 0.5, 0.5]], "relaxed_in": "r²SCAN", "before_relaxation": {"source": "a calculated one from the Alexandria database", "space_group": "P4/mmm", "cell": {"a": 4.849, "c": 4.958}, "sites": [["Ba", "1a", 0, 0, 0], ["Rh", "1d", 0.5, 0.5, 0.5], ["Zn", "1c", 0.5, 0.5, 0], ["Ga", "2e", 0, 0.5, 0.5]]}}, "notes_on_the_results": {"notes": ["No lower state came from starting with parallel or opposed spins."]}, "run_times": {"relaxation_and_ground_state": ["The learned potential PET-MAD, first guess at the structure, which DFT may not use (5 atoms): 12 s on 4 vCPUs (AMD EPYC).", "r²SCAN single point, 10 runs: from 6 s (5 atoms, 288 k-points, light settings) to 14 s (10 atoms, 144 k-points, spin-polarised, light settings) on 4 vCPUs (AMD EPYC), summing to 1.8 min.", "r²SCAN relaxation, 2 runs (5 atoms): 12 s (320 k-points, 4 steps) and 16 s (700 k-points, 3 steps) on 4 vCPUs (AMD EPYC).", "r²SCAN single point with band energies (5 atoms, 392 k-points, bands at 193 k-points): 11 s on 4 vCPUs (AMD EPYC).", "Together these used 11 vCPU-minutes."]}}